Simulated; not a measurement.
{"formula": "TaCo3", "space_group": "Pm-3m", "property": "relaxed structure and formation energy", "method": {"name": "r²SCAN", "program": "dft", "known_error": "On magnetic metals in our tests, it missed measured formation enthalpies by 0.08 eV per atom and volumes by 2% on average."}, "notes": ["A learned potential took the relaxation's first steps, and DFT finished it. No distortion of lower symmetry was looked for, except any that an order of spins or orbitals brings, so the crystal may be unstable against one.", "The values with spin–orbit coupling rest on a further run, with no atom moved and the spins started along c. All the others leave it out.", "The hull is built from a list of measured and predicted phases of these elements, in the same method. Most of those were relaxed by a learned potential and then loosely by DFT, which in a few left the potential's cell as it was.", "In our tests the cohesive energies of 22 transition metals missed by 0.4 eV per atom on average, and a compound carries its elements' errors in proportion.", "The states at the Fermi level are averaged over about 0.1 eV.", "The formation energy is relative to bcc Ta and ferromagnetic fcc Co (lower in r²SCAN than its usual form).", "A real form can lie above another if it is made at high pressure or temperature. DFT can also misrank two forms, as r²SCAN puts rutile above anatase, and hcp Co above bcc.", "r²SCAN puts the magnetic metals Cr, Fe and Co too low in energy beside many of their compounds, so one that has been made can seem unstable, most of all where that element is among its competing phases. In our tests, the formation energies of CoSb, Co₂P, Zr₂Co, HfCo₂, FeGe, FeSi and Cr₃Si lay about 0.1 to 0.2 eV per atom above measured ones, but those of Pt's alloys with Cr or Fe (CrPt₃, FePt, FePt₃ and Fe₃Pt) lay about as far below.", "r²SCAN can give a metal moments that are too large, or that the real one lacks, and can choose the wrong order."], "structure": {"cell": {"a": 3.619}, "sites": [["Ta", "1a", 0, 0, 0], ["Co", "3c", 0, 0.5, 0.5]], "relaxed_in": "r²SCAN", "before_relaxation": {"source": "a measured one from the Crystallography Open Database", "space_group": "Pm-3m", "cell": {"a": 3.67}, "sites": [["Ta", "1a", 0, 0, 0], ["Co", "3c", 0, 0.5, 0.5]]}}, "values": {"formation_energy_eV_per_atom": -0.076, "energy_above_hull_meV_per_atom": 28, "cohesive_energy_eV_per_atom": 5.61, "band_gap_eV": 0.0, "states_at_fermi_level_per_eV_per_atom": 0.67, "unenhanced_sommerfeld_coefficient_mJ_per_K2_per_mol_of_atoms": 1.58, "density_g_per_cm3": 12.54, "volume_Å3_per_atom": 11.85, "magnetic_order": "ferromagnetic", "kind_of_order_is_decided_in_this_method": true, "net_moment_μB_per_formula_unit": 1.82, "formation_energy_with_spin_orbit_eV_per_atom": -0.082, "band_gap_with_spin_orbit_eV": 0.0, "states_at_fermi_level_with_spin_orbit_per_eV_per_atom": 0.67, "dimensions_of_bonding": 3, "is_polar": false, "nearest_neighbours_Å": {"Ta–Co": 2.56}, "neighbours": {"Ta": "12 Co at 2.56 Å [cuboctahedron]", "Co": "4 Ta at 2.56 Å and 8 Co at 2.56 Å [cuboctahedron]"}, "shortest_distances_of_other_pairs_Å": {"Ta–Ta": 3.62}, "lowest_mixture_of_other_formulas": [{"formula": "TaCo", "space_group": "Pm-3m", "share_of_atoms": 0.5, "formation_energy_eV_per_atom": -0.207, "structure_is_from": "the Materials Project"}, {"formula": "Co", "share_of_atoms": 0.5}], "energy_above_that_mixture_meV_per_atom": 28}, "measured": ["Measured at an unlisted temperature: a = 3.670 Å (Dopovidi Akademii Nauk Ukrains'koi RSR, Seriya A: Fiziko-Tekhnichni ta Matematichni Nauki, page 852, 1971; COD 1525075). The relaxed volume is 4.1% smaller.", "Measured: density 12.25 g/cm³ (α, Cu3Au type, X-ray density, metastable phase, X-ray diffraction).", "Measured: volume 12.36 Å³/atom (diffraction)."], "notes_on_the_results": {"notes": ["Another structure of this formula, a measured one (COD 1538487) in space group R-3m, lies 7 meV per atom below the crystal. That structure has a formation energy of −0.082 eV per atom and 11.8 Å³ per atom, and is listed with 12 atoms in its primitive cell. On its own mesh of k-points, that structure's gap is zero in r²SCAN (a full calculation may find another magnetic order).", "The relaxed crystal is itself among the listed phases, one from the Materials Project, and the Materials Project or the COD lists a sample in its space group."]}, "run_times": {"relaxation_and_ground_state": ["r²SCAN single point, 9 runs: from 5 s (4 atoms, 256 k-points, spin-polarised) to 3.4 min (8 atoms, 512 k-points, spin-polarised, light settings) on 4 vCPUs, summing to 11 min.", "r²SCAN single point, 2 runs (16 atoms, spin-polarised): 22 s (256 k-points, light settings) and 74 s (1,372 k-points) on 16 vCPUs.", "r²SCAN relaxation (4 atoms, 864 k-points, spin-polarised, 4 steps): 39 s on 4 vCPUs (Intel Xeon).", "r²SCAN relaxation, 6 runs (spin-polarised): from 31 s (4 atoms, 5,488 k-points, 4 steps) to 4.9 min (8 atoms, 2,744 k-points, 8 steps) on 16 vCPUs, summing to 12 min.", "r²SCAN single point with band energies (4 atoms, 5,488 k-points, bands at 176 k-points, spin-polarised): 34 s on 4 vCPUs (AMD EPYC).", "r²SCAN single point with density of states (4 atoms, 2,916 k-points, spin-polarised): 39 s on 4 vCPUs (Intel Xeon Platinum 8259CL).", "r²SCAN+SOC single point with density of states (4 atoms, 2,916 k-points): 2.9 min on 4 vCPUs (Intel Xeon 6975P-C).", "Together these used 4.7 vCPU-hours."]}}